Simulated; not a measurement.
{"step": "Ta(N(CH3)2)2(NH2)* → Ta(N(CH3)2)2* + NH2*", "face": "ε-TaN(10-11)", "about": "Part of a network of reactions for the thermal atomic layer deposition of TaN on itself. The slab was cut from the crystal at rev-vdW-DF2's lattice (a = 5.210, c = 2.913 Å), and is 9.2 Å thick, with its lowest 58% of atoms held and N outermost. In rev-vdW-DF2 it had the lowest surface energy of 12 endings with the film's own formula, of 4 low-index faces that aren't polar, each in its smallest cell. In rev-vdW-DF2's tests of this slab with Cl, CO and an adatom, a finer k-mesh than the energies' moved an energy of adsorption by up to 0.02 eV (0.7%), a wider cell (where the site was the same) by 0.006 eV (0.3%), and more held layers by 0.03 eV (1.1%), where the percentages are of those energies' mean size. Vibrations are taken on a rigid slab, so by the reduced mass the stretch of a bond to one of its N, other than H's, can be a quarter or more too low. The film is taken to be this form of the crystal, though it may grow in another, or be amorphous.", "method": "Plane-wave PAW DFT in our DFT code. rev-vdW-DF2 made the structures and vibrations, from starts that learned potentials proposed, and r²SCAN+rVV10, optB88-vdW and RPBE are single points on those structures. optB88-vdW is close kin to rev-vdW-DF2, so their agreement shows little, and RPBE has no dispersion, so it binds large fragments too weakly. A star marks what is adsorbed. Each fragment is alone in its cell on a clean face, where a film that grows is crowded and rough. Energies are electronic, with no zero-point energy unless they say so. The slab is Ta48N48, with its lowest 56 atoms held, in a cell of 1.12 nm² by 27.5 Å, with a dipole correction. Its k-mesh is 2×2 shifted for structures and 3×3 shifted for energies, which are extrapolated from a Gaussian smearing of 0.2 eV. Each energy had a search for lower electronic states. rev-vdW-DF2's also tested for a magnet, and the other methods have spin only where it found one. Wavenumbers are with the slab held still, so by the reduced mass the stretch of a bond to one of its atoms is too low, by up to about half where that atom is much the lighter. Reactants and products are each at their lowest found, and apart, from runs that aren't among those timed here. Atoms count as bonded within 1.22 times the sum of their covalent radii plus 0.1 Å, and hollows of different stacking aren't told apart.", "search": "The learned potential PET-MAD began 18 scans and 40 guesses with the bonds half made, and refined the lowest, which it also tried at 24 other places. Another learned potential climbed from 32 copies of the lowest tops. DFT tried 4 of the lowest paths, and a lower one may exist. Moves between sites and conformers are taken to be faster than the step. One calculator jumped between all these structures, which is the likely cause of any warning on its trajectory's energy.", "known_errors": ["Against 15 barriers of small molecules on Ru, Rh, Ir and NiAl, derived from measurements (three are those of functionals that match molecular beams, one of them RPBE), the mean absolute error was 0.41 eV (46% of the mean size) in rev-vdW-DF2, 0.50 (55%) in r²SCAN+rVV10, 0.35 (39%) in optB88-vdW and 0.16 (18%) in RPBE. On average rev-vdW-DF2 put the 7 from the gas 0.56 eV (77%) too low, the 5 splittings on the surface 0.29 eV (31%) too low and the 3 recombinations 0.28 eV (22%) too high. In rev-vdW-DF2, 29 differences between them of over 0.2 eV (0.87 on average) were 58% off, and 86% had the right sign. So rev-vdW-DF2 missed our pass mark (0.2 eV and 25%, with differences under 50% off and 85% right in sign). RPBE met it. Trends between faces are barely tested. No measured case had a halogen, a precursor or a large ligand, or was on Mo or a silicide.", "In all 26 whole reactions that were checked against tabulated enthalpies (of metal halides, carbonyls and RuO₄), all four methods put the way from the gaseous precursor to the film too far uphill, by a mean 1.6 to 1.9 eV a molecule (47% to 57% of the mean size). Their spread doesn't show this error, and how it's shared among the steps is unknown.", "A random 162 steps were searched again on PET-MAD alone, about three times as hard and from another seed. In rev-vdW-DF2 its top was over 0.1 eV lower (about 14% of a typical barrier) in 24, and that much higher in 11. Only 10 of the lower ones were converged saddles that lead to the products, and those were at most 0.5 eV lower.", "As a test of the program alone, VASP made r²SCAN+rVV10 single points on the same structures for 1099 steps of smaller fragments without spin. Its barriers differed from our DFT code's by a mean 0.004 eV (0.6% of their mean size), and by at most 0.03."], "outcome": "The top is a saddle that was converged on DFT's forces, with a negative curvature along its mode. DFT relaxations from its two sides gave the structures before and after it. Those could stop at 0.05 eV/Å, so either may be a shelf and no true minimum.", "top_above_the_reactants_eV": {"rev-vdW-DF2": 0.73, "r²SCAN+rVV10": 0.82, "optB88-vdW": 0.75, "RPBE": 0.66, "range": "0.16 eV, 22% of their mean size (0.09 eV without RPBE)"}, "reaction_energy_eV": {"rev-vdW-DF2": -0.53, "r²SCAN+rVV10": -0.6, "optB88-vdW": -0.47, "RPBE": -0.5, "range": "0.13 eV, 25% of their mean size (0.13 eV without RPBE)", "signs": "agree"}, "rates": {"about": "By transition-state theory, at kT/h over the highest in free energy of the top and the two sides, with no tunnelling, diffusion or count of equivalent paths. Where two fragments meet, a constant is per site, and is to be multiplied by both coverages. The adsorbate's atoms vibrate harmonically on a rigid slab, with imaginary modes and those under 50 cm⁻¹ raised to that, which understates the entropy of what is loosely bound.", "°C": [200, 300, 400], "forward": {"rev-vdW-DF2_zero_point_change_to_the_top_eV": -0.04, "rev-vdW-DF2_prefactor_over_the_top_at_300_°C_per_s": "7.1e+12", "log10_rate_constant_per_s": {"rev-vdW-DF2": [5.4, 6.7, 7.7], "r²SCAN+rVV10": [4.5, 6.0, 7.0], "optB88-vdW": [5.2, 6.6, 7.6], "RPBE": [6.2, 7.4, 8.3], "range": [1.7, 1.4, 1.3], "range_without_RPBE": [0.9, 0.7, 0.7]}}, "backward": {"rev-vdW-DF2_zero_point_change_to_the_top_eV": -0.03, "rev-vdW-DF2_prefactor_over_the_top_at_300_°C_per_s": "7.4e+12", "log10_rate_constant_per_s": {"rev-vdW-DF2": [-0.3, 2.1, 3.7], "r²SCAN+rVV10": [-1.9, 0.7, 2.5], "optB88-vdW": [0.2, 2.4, 4.0], "RPBE": [0.8, 3.0, 4.5], "range": [2.7, 2.3, 2.0], "range_without_RPBE": [2.1, 1.7, 1.5]}}}, "in_rev-vdW-DF2": {"apart": {"Ta(N(CH3)2)2(NH2)*": "Ta to 1 N and 4 Ta; N to 1 Ta (×2)", "Ta(N(CH3)2)2*": "Ta to 2 N and 4 Ta; N to 1 Ta", "NH2*": "N to 2 Ta"}, "along_the_path": {"before": {"eV_against_the_top_on_the_structures_mesh": -0.19, "parting_Ta1–N20_Å": 2.29, "bonded": "Ta to 2 N and 5 Ta; N to 1 Ta (×2)"}, "top": {"eV_against_the_top_on_the_structures_mesh": 0.0, "parting_Ta1–N20_Å": 2.89, "bonded": "Ta to 2 N and 4 Ta; N to 1 Ta (×2)"}, "after": {"eV_against_the_top_on_the_structures_mesh": -1.14, "parting_Ta1–N20_Å": 4.17, "bonded": "Ta to 2 N and 4 Ta; N to 1 Ta; N to 2 Ta"}}, "at_the_top": {"bonds_to_the_slab_Å": {"Ta1–N(s)": [1.98, 2.24], "Ta1–Ta(s)": [2.74, 3.26, 3.37, 3.4], "N15–Ta(s)": [2.23], "N20–Ta(s)": [2.1]}, "own_bonds_Å": {"Ta1–N6": 2.01, "C2–N6": 1.46, "N6–C7": 1.45, "Ta1–N15": 2.23, "C11–N15": 1.49, "N15–C16": 1.48}, "bader_charge_e": 0.19, "bader_charges_e": {"Ta1": 1.88, "C2": 0.33, "N6": -1.14, "C7": 0.35, "C11": 0.28, "N15": -1.19, "C16": 0.28, "N20": -1.25}, "work_function_eV": {"clean": 4.28, "with_it": 3.25}, "d_band_centre_of_the_bonded_atoms_when_clean_eV": 0.92, "largest_move_of_a_slab_atom_Å": 0.22, "wavenumbers_cm-1": "150i 50 67 80 84 102 123 152 158 162 175 201 213 234 245 257 265 269 308 325 450 472 480 490 522 603 660 884 935 998 1038 1055 1069 1084 1113 1126 1134 1187 1234 1374 1383 1399 1402 1407 1412 1428 1430 1431 1440 1446 1458 1476 2861 2865 2875 2886 2892 2902 2933 2938 2952 2953 2978 3013 3339 3444", "structure_Å": "Ta1 0.00 0.00 1.12; C2 -0.49 0.11 4.04; H3 -0.01 1.06 3.76; H4 0.15 -0.38 4.80; H5 -1.46 0.35 4.51; N6 -0.67 -0.74 2.87; C7 -1.36 -1.97 3.21; H8 -1.43 -2.63 2.33; H9 -2.38 -1.78 3.59; H10 -0.81 -2.52 4.00; C11 2.71 -0.73 2.54; H12 2.28 -0.67 3.56; H13 3.81 -0.60 2.63; H14 2.51 -1.73 2.12; N15 2.14 0.32 1.67; C16 2.44 1.62 2.30; H17 1.97 2.45 1.74; H18 2.09 1.64 3.35; H19 3.53 1.81 2.30; N20 -2.09 1.93 1.63; H21 -2.68 1.22 2.07; H22 -1.86 2.66 2.31; Ta(s) -1.21 -0.02 -1.34; Ta(s) 0.77 -2.61 -0.86; Ta(s) 0.79 2.61 -0.93; N(s) 0.81 0.58 -0.89; Ta(s) 2.88 0.00 -0.41; N(s) -0.73 -1.55 0.14; Ta(s) -2.32 2.52 -0.38"}}, "run_times": ["a search for a fragment's poses with the learned potential PET-MAD (118 atoms): 1,163 s on 16 vCPUs (Intel Xeon).", "a search for a step's saddles with the learned potential PET-MAD (118 atoms): 1,838 s on 16 vCPUs (Intel Xeon).", "rev-vdW-DF2 search for a saddle and its ends in our DFT code, with the learned potential PET-MAD choosing the steps, 2 runs (118 atoms): 1,120 to 6,832 s each on 16 vCPUs (AMD EPYC, Intel Xeon).", "rev-vdW-DF2 relaxation of a slab in our DFT code (96 atoms): 72 s on 16 vCPUs (AMD EPYC).", "rev-vdW-DF2 single point on a slab in our DFT code, with a search for lower electronic states, 3 runs (96 to 118 atoms): 88 to 818 s each on 16 vCPUs (AMD EPYC, Intel Xeon).", "r²SCAN+rVV10 single point on a slab in our DFT code, with a search for lower electronic states, 2 runs (96 to 118 atoms): 280 to 496 s each on 16 vCPUs (AMD EPYC, Intel Xeon).", "optB88-vdW single point on a slab in our DFT code, with a search for lower electronic states, 2 runs (96 to 118 atoms): 127 to 215 s each on 16 vCPUs (Intel Xeon).", "RPBE single point on a slab in our DFT code, with a search for lower electronic states, 2 runs (96 to 118 atoms): 103 to 183 s each on 16 vCPUs (Intel Xeon).", "searches for saddles and their ends with a learned potential, and not DFT (118 atoms): 33 s on one shared H100.", "rev-vdW-DF2 force constants of an adsorbate by finite differences in our DFT code, 4 runs (118 atoms): 909 to 1,787 s each on 16 vCPUs (AMD EPYC, Intel Xeon)."]}